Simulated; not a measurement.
{"formula": "ZnInAlTeSe3", "space_group": "P1", "property": "lattice thermal conductivity", "of": {"temperature_K": 600}, "method": {"name": "the phonons' Boltzmann equation with three-phonon, four-phonon and isotope scattering, and wave-like tunnelling between branches, on forces from r²SCAN+rVV10", "program": "The DFT code, phono3py 4.13 and FourPhonon 1.3, with our own scripts for the force constants", "known_error": "In our test of r²SCAN near 300 K on 44 crystals that are bonded in three dimensions, it lay typically 13% above single crystals' measured values and 50% above polycrystals', and one in ten was off by a factor of 2."}, "notes": ["In and Al are ordered here on sites with like surroundings, over which a real sample may mix them at random. The conductivity is the ordered model's. Scattering by disorder is left out, so the disordered alloy's may be several times lower, above all where it mixes unlike masses.", "The conductivity is a mean over directions, for the perfect lattice as it is at 0 K, whether or not that survives to this temperature.", "The force constants were fitted to the forces in 296 randomly displaced supercells, with Born charges found by perturbation theory with r²SCAN.", "The strongest bonds set the cubic forces' share, which says little of a loosely held atom.", "The carriers' medians are weighted by the heat that each mode carries, and that of the free path needn't be the product of the other two. These medians follow whichever modes still carry the heat, so more scattering can raise them.", "Branches are counted from the lowest at each wavevector.", "The phonons' mesh has 1,521 wavevectors, and a listed mode's share of the heat is that of all its equivalent wavevectors together. The modes nearest Γ also stand for the longer waves that the mesh misses, so their shares, and those of the lowest frequencies, depend on the mesh.", "Tunnelling between branches is in the conductivity, and is left out of the shares of the heat and of the medians.", "An element's sites are numbered in the order in which the structure lists them.", "Wavevectors q are in the reciprocal axes of the conventional cell.", "The values leave out spin–orbit coupling.", "The remaining notes are on the crystal's structure and ground state.", "The gap in r²SCAN+rVV10 is typically 20 to 30% too narrow, by our tests."], "values": {"conductivity_W_per_m_K": 2.6, "conductivity_by_axis_W_per_m_K": {"a": 2.7, "b": 2.6, "c": 2.8}, "principal_conductivities_W_per_m_K": [2.3, 2.5, 3.0], "isotopically_pure_conductivity_W_per_m_K": 2.6, "conductivity_in_100_nm_grains_W_per_m_K": 1.7, "conductivity_by_axis_within_one_100_nm_grain_W_per_m_K": {"a": 1.8, "b": 1.8, "c": 1.8}, "frequency_below_which_heat_is_carried_in_100_nm_grains_cm-1": {"50%": 40, "90%": 78}, "percent_of_heat_by_the_lowest_three_branches_in_100_nm_grains": 80, "lattice_thermal_diffusivity_mm2_per_s": 1.7, "isochoric_heat_capacity_MJ_per_m3_K": 1.52, "heat_carriers": {"median_free_path_nm": 42, "median_speed_km_per_s": 2.0, "median_lifetime_ps": 19, "percent_of_heat_capacity_that_carries_half_the_heat": 1.0}, "frequency_below_which_heat_is_carried_cm-1": {"50%": 34, "90%": 69}, "percent_of_heat_by_frequency_cm-1": {"0 to 10": 4, "10 to 20": 19, "20 to 30": 19, "30 to 40": 20, "40 to 50": 17, "50 to 60": 7, "60 to 70": 4, "70 to 80": 4, "80 to 90": 2, "over 90": 4}, "percent_of_heat_by_branch": {"1": 35, "2": 28, "3": 24, "4": 3, "5": 3, "6": 3, "7 to 21": 5}, "modes_that_carry_the_most_heat": [{"branch": 3, "at": "q = (1/13, 0, 0)", "equivalent_wavevectors": 2, "frequency_cm-1": 18, "speed_km_per_s": 3.7, "lifetime_ps": 69, "percent_of_heat": 1.8}, {"branch": 1, "at": "q = (1/13, 0, 0)", "equivalent_wavevectors": 2, "frequency_cm-1": 9, "speed_km_per_s": 2.3, "lifetime_ps": 170, "percent_of_heat": 1.8}, {"branch": 3, "at": "q = (0, 1/13, 0)", "equivalent_wavevectors": 2, "frequency_cm-1": 17, "speed_km_per_s": 3.5, "lifetime_ps": 72, "percent_of_heat": 1.6}, {"branch": 1, "at": "q = (0, 1/13, 0)", "equivalent_wavevectors": 2, "frequency_cm-1": 10, "speed_km_per_s": 2.3, "lifetime_ps": 160, "percent_of_heat": 1.6}, {"branch": 3, "at": "q = (1/13, 0, −1/9)", "equivalent_wavevectors": 2, "frequency_cm-1": 24, "speed_km_per_s": 3.8, "lifetime_ps": 37, "percent_of_heat": 1.2}, {"branch": 3, "at": "q = (0, 0, 1/9)", "equivalent_wavevectors": 2, "frequency_cm-1": 22, "speed_km_per_s": 3.5, "lifetime_ps": 45, "percent_of_heat": 1.1}, {"branch": 3, "at": "q = (0, 1/13, −1/9)", "equivalent_wavevectors": 2, "frequency_cm-1": 24, "speed_km_per_s": 3.8, "lifetime_ps": 35, "percent_of_heat": 1.1}, {"branch": 3, "at": "q = (1/13, −1/13, 0)", "equivalent_wavevectors": 2, "frequency_cm-1": 23, "speed_km_per_s": 3.5, "lifetime_ps": 43, "percent_of_heat": 1.0}], "heat_capacity_weighted_anharmonic_linewidth_percent_of_frequency": 2.3, "cubic_forces_at_classical_thermal_displacements_percent_of_harmonic": 26, "four_phonon_percent_of_heat_carrying_phonons_scattering": 15, "tunnelling_percent_of_conductivity": 3}, "structure": {"cell": {"a": 5.679, "b": 5.689, "c": 7, "alpha": 112.79, "beta": 113.14, "gamma": 90.7}, "sites": [["Zn", "1a", 0, 0, 0], ["In", "1a", 0.2275, 0.7398, 0.4872], ["Al", "1a", 0.4854, 0.516, 0.0021], ["Te", "1a", 0.6385, 0.1592, 0.73], ["Se", "1a", 0.1011, 0.6071, 0.7556], ["Se", "1a", 0.3877, 0.3604, 0.2429], ["Se", "1a", 0.8361, 0.891, 0.2421]], "relaxed_in": "r²SCAN+rVV10", "starting_structure": "a calculated one from the Open Quantum Materials Database"}, "ground_state": {"method": "r²SCAN+rVV10", "program": "dft", "energy_above_hull_meV_per_atom": 33, "magnetic_order": "none"}, "notes_on_the_results": {"notes": ["The direction of the lowest principal value lies 37° from the normal to b and c.", "The conductivity would be 19% higher without four-phonon scattering, and unchanged in the relaxation-time approximation.", "Our own correction for the longest sound waves, which phono3py's mesh samples poorly, gives 11% of the conductivity.", "The grains' walls are taken to scatter every phonon. The conductivity in grains includes 0.08 W/(m K) of tunnelling, which was calculated again with the walls' scattering added to the modes' widths. The values by axis within one grain include tunnelling.", "Tunnelling isn't calculated again for the mean values without four-phonon scattering and with one isotope of each element, but is held at 0.08 W/(m K).", "By the fitted force constants, the lowest optical mode at Γ is 68 cm⁻¹, with 33% of its kinetic energy on Se (13% on Se3 and 13% on Se2), 27% on Zn, 20% on In and 18% on Te; and the lowest mode of the waves that double the cell, at q = (1/2, 1/2, 0), is 38 cm⁻¹, with 35% of its kinetic energy on In, 29% on Te and 25% on Se (17% on Se1). Under 40 cm⁻¹ the fit can be off by tens of cm⁻¹, and can hide a weak instability. A mode can be low because its atoms are heavy, so these shares needn't show which atom is held most loosely.", "A separate calculation of its harmonic spectrum, by frozen waves, found no imaginary mode at its own wavevectors."]}, "run_times": {"this_property": ["Drawing of randomly displaced supercells: 2 s on 4 vCPUs (Intel Xeon).", "r²SCAN+rVV10 single point, 222 runs: from 6 s (21 atoms, 18 k-points) to 20 s (35 atoms, 12 k-points) on 16 vCPUs, summing to 43 min.", "r²SCAN+rVV10 single point, 78 runs: from 16 s (21 atoms, 9 k-points) to 28 s (28 atoms, 2×2×2 k-mesh) on 4 vCPUs, summing to 27 min.", "r²SCAN DFPT permittivity and Born charges with their ground state (7 atoms, 96 k-points, 294-point k-mesh for the density and further k-points of its own for the field's response): 2.1 min on 16 vCPUs (AMD EPYC).", "phono3py and FourPhonon, phonon Boltzmann transport with three-phonon scattering and randomly sampled four-phonon processes, after a fit of force constants to given forces (7 atoms, 1,521 three-phonon q-points): 11 min on 16 vCPUs (AMD EPYC).", "Together these used 17 vCPU-hours."]}}